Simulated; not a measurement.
{"material": "amorphous SiO₂/largely crystalline HfO₂ with an oxide layer of 50% Bi and 50% Zr", "family": "dipole layers between amorphous silica and largely crystalline hafnia", "design": {"dopant": "Bi", "codopant": "Zr", "share": 50}, "added_cations_1e14_per_cm2": {"Bi": 3.63, "Zr": 3.63}, "method": "Learned potentials made this structure. NEP89 quenched the two films, and PET-MAD relaxed them, and then, with every mass set to 25 u, melted the middle of the stack at 5000 K, held it at 3200 K for 4.5 ps, cooled it to 1400 K in 9 ps and then to 100 K, and relaxed it. r²SCAN at 500 eV (PAW, Γ point, dipole correction) then relaxed it for up to 12 steps, towards 0.12 eV/Å. Atoms tagged 0 stayed where the potentials put them, and those tagged 2 moved as one body. The undoped stacks' and crystalline oxides' values were calculated beforehand in the DFT code, with the same PAW files. A threshold shift is the vacuum step of a blank, which is the same stack with a layer of HfO₂, less this stack's.", "check_against_measurements": "This method missed its check: for six elements, differences between mean shifts were 0.32 V off, where 0.25 was allowed and predicting no change gives 0.44. That supports a large change's direction, and not its size. The other quantities are unchecked. No measured shift was compared for Bi. No measured shift was compared for Zr.", "limits": "There is no silicon channel, gate metal or fixed charge, and the layer was put at the interface by hand. The potentials have no explicit long-range electrostatics. PET-MAD's energies favour large dipoles more than r²SCAN's do, so it probably exaggerates differences between layers. The slab's free faces can set its gap. The melt's height is fixed by an assumed volume for each oxide, which the added thickness mostly repeats.", "note": "This is one small glass. Its step scatters from glass to glass by 0.6 to 1.2 V, depending on the layer, so only the mean of many is a prediction. A state's shares are as the DFT code divides it among the atoms, and another division would give other shares.", "zero_of_the_shifts": "The blank only adds HfO₂ to HfO₂, which should shift nothing, yet its vacuum step lies 0.26 ± 0.05 V from that of the stack with no layer, for an unknown cause. So the zero of these shifts is unsure by about that much, and those from the blank were mostly more negative than the measured ones.", "threshold_shift_of_all_cells_V": {"mean": -0.333, "standard_error": 0.068, "cells": 127, "mean_from_the_stack_with_no_layer": -0.069}, "r2SCAN": {"vacuum_step_hafnia_less_silica_eV": -0.185, "slab_gap_eV": 3.243, "highest_filled_state_shares": {"O": 0.95, "Si": 0.0, "Hf": 0.05, "Bi": 0.0, "Zr": 0.0}, "lowest_empty_state_shares": {"O": 0.46, "Si": 0.02, "Hf": 0.01, "Bi": 0.45, "Zr": 0.06}, "threshold_shift_V": -0.362, "largest_force_left_eV_per_angstrom": 0.079, "dopants": {"Bi": {"effective_coordination_number": 3.62, "oxygen_bond_angstrom": 2.217, "share_of_its_oxygens_on_Si": 0.67, "share_of_its_oxygens_on_Hf": 0.17}, "Zr": {"effective_coordination_number": 4.74, "oxygen_bond_angstrom": 2.049, "share_of_its_oxygens_on_Si": 0.37, "share_of_its_oxygens_on_Hf": 0.47}}, "Si_O_Si_bridges": 38, "oxygens_on_one_Si": 21, "O_O_bonds": 0}, "structure_from_the_learned_potentials": {"cell_angstrom": [10.5, 10.5, 29.0], "elements": "O O Si Si O O O O O Si O O O Si Si Si O O Si O Si O O Si O Si O Si O O O O O O O Si Si O Si O Si Si Si O O O Si Si O Si O O O O Si O O Si O O O O O O Si O O O O O Si O Hf O O O O Hf Hf Hf O O O O O Hf O Hf O Hf O O O O Hf Hf O O Hf O O O Hf Hf Hf O O O O Hf O O Hf O O Hf Hf O O O O O O O O Hf O Hf O O O O Hf O O O Hf Hf O Hf O O Hf O O O Bi O Zr O Bi O O O Bi O O O O O O Zr Bi Zr O Zr", "tags": "0101110001010011111010110011101101100000001000010100000110111011010100112212122211112121211122221212111212221122211211221221111211121221222112121111111111111111111111", "positions_angstrom": [[4.548, 9.423, 6.111], [9.805, 3.568, 9.15], [1.286, 8.733, 8.72], [0.66, 2.711, 9.534], [3.574, 1.422, 13.055], [3.732, 0.28, 10.152], [8.358, 1.677, 8.281], [8.595, 7.397, 7.574], [8.01, 4.345, 7.386], [4.514, 6.587, 10.104], [7.079, 8.586, 5.621], [0.302, 1.884, 10.865], [4.397, 6.359, 8.498], [4.321, 5.8, 7.001], [5.215, 8.92, 20.193], [3.14, 9.395, 10.791], [9.205, 8.865, 9.908], [9.729, 9.385, 12.625], [10.018, 9.494, 14.251], [0.946, 1.65, 8.263], [9.36, 7.46, 9.042], [2.76, 8.645, 8.032], [5.97, 1.413, 9.522], [4.625, 2.557, 12.557], [8.089, 6.135, 5.395], [7.242, 4.876, 6.042], [5.484, 1.538, 15.622], [4.33, 1.684, 9.648], [2.954, 9.345, 12.383], [6.336, 0.711, 5.139], [4.092, 8.123, 10.418], [3.514, 5.553, 10.858], [6.229, 2.314, 7.178], [7.354, 3.364, 14.977], [1.897, 4.037, 12.471], [0.662, 1.818, 6.652], [0.393, 9.435, 6.045], [3.767, 2.085, 8.113], [6.037, 2.273, 5.581], [2.039, 2.406, 6.076], [8.977, 3.139, 7.85], [6.831, 1.205, 8.179], [5.261, 0.015, 16.282], [0.237, 0.528, 5.746], [6.647, 10.227, 7.558], [4.456, 2.57, 5.44], [3.451, 2.866, 6.696], [8.644, 9.254, 11.406], [1.895, 8.942, 5.603], [2.018, 4.951, 11.114], [9.952, 2.892, 6.567], [6.951, 3.549, 5.069], [3.434, 4.455, 6.978], [9.718, 8.455, 5.452], [8.378, 7.651, 5.987], [4.28, 2.742, 10.908], [1.703, 3.933, 9.846], [3.227, 8.516, 6.458], [7.647, 8.01, 11.777], [1.107, 6.254, 11.527], [8.974, 1.721, 17.521], [3.613, 6.975, 6.131], [7.94, 5.362, 12.292], [6.022, 6.276, 10.621], [6.135, 9.835, 6.061], [8.602, 6.346, 9.944], [0.512, 7.299, 8.896], [1.112, 9.036, 14.317], [0.296, 9.447, 7.658], [5.799, 5.492, 6.435], [7.541, 6.481, 11.194], [1.628, 9.328, 10.166], [1.461, 0.104, 22.401], [5.296, 8.858, 21.922], [1.845, 1.127, 15.31], [0.092, 0.108, 23.874], [1.349, 7.362, 20.283], [9.298, 1.854, 23.501], [1.46, 7.104, 22.4], [9.298, 8.852, 23.504], [4.236, 8.069, 19.121], [8.957, 2.651, 12.908], [1.093, 1.254, 18.108], [4.218, 0.056, 17.493], [5.341, 7.107, 23.88], [8.242, 7.526, 16.606], [8.153, 0.104, 23.93], [5.849, 6.195, 18.785], [2.573, 1.854, 22.117], [9.78, 5.62, 19.719], [9.559, 6.201, 17.483], [6.451, 10.167, 19.982], [0.093, 7.107, 23.874], [8.152, 3.605, 23.928], [4.045, 8.853, 23.505], [6.709, 7.104, 22.406], [1.128, 5.447, 18.695], [0.046, 5.36, 21.917], [0.256, 1.874, 16.291], [7.821, 1.854, 22.118], [1.061, 3.549, 17.173], [9.231, 0.242, 19.871], [7.52, 3.449, 18.56], [1.46, 3.604, 22.4], [2.654, 0.067, 18.739], [8.152, 7.103, 23.931], [5.341, 0.106, 23.879], [7.822, 5.355, 22.117], [4.668, 3.726, 13.683], [5.247, 1.556, 19.847], [7.823, 8.854, 22.118], [5.341, 3.606, 23.88], [4.045, 5.354, 23.506], [9.056, 8.97, 17.968], [1.437, 3.313, 20.227], [4.046, 1.853, 23.507], [7.917, 0.102, 18.282], [6.268, 7.535, 20.276], [0.046, 8.859, 21.918], [5.295, 5.359, 21.923], [3.83, 5.465, 18.85], [0.092, 3.606, 23.872], [2.9, 3.605, 23.928], [2.083, 6.61, 16.6], [6.21, 2.004, 12.512], [0.032, 1.879, 19.78], [6.167, 4.407, 17.381], [6.71, 0.103, 22.407], [6.407, 3.28, 20.222], [7.694, 5.407, 19.209], [9.828, 0.549, 14.79], [2.901, 0.104, 23.929], [2.461, 7.083, 18.603], [0.046, 1.859, 21.915], [2.574, 8.855, 22.114], [1.282, 0.12, 20.338], [9.297, 5.354, 23.502], [6.709, 3.605, 22.406], [5.294, 1.86, 21.922], [2.608, 3.844, 18.519], [1.536, 8.94, 18.301], [2.9, 7.104, 23.927], [10.393, 8.931, 19.742], [2.573, 5.355, 22.116], [10.219, 3.51, 15.094], [7.938, 6.006, 15.288], [7.9, 2.271, 11.106], [6.767, 10.0, 16.632], [5.2, 3.554, 15.711], [7.924, 0.198, 11.342], [0.744, 2.322, 12.955], [0.096, 5.983, 14.424], [4.093, 10.284, 20.222], [9.322, 3.515, 19.567], [7.499, 1.392, 14.329], [9.027, 8.568, 15.084], [3.546, 2.133, 19.113], [4.51, 9.708, 15.076], [9.222, 7.394, 20.139], [6.502, 1.668, 18.297], [6.426, 7.309, 17.344], [0.57, 5.378, 16.448], [1.706, 6.925, 13.485], [8.696, 4.744, 14.101], [3.591, 3.666, 16.709], [2.909, 10.378, 14.152]]}, "structure_after_r2SCAN": {"cell_angstrom": [10.5, 10.5, 29.0], "elements": "O O Si Si O O O O O Si O O O Si Si Si O O Si O Si O O Si O Si O Si O O O O O O O Si Si O Si O Si Si Si O O O Si Si O Si O O O O Si O O Si O O O O O O Si O O O O O Si O Hf O O O O Hf Hf Hf O O O O O Hf O Hf O Hf O O O O Hf Hf O O Hf O O O Hf Hf Hf O O O O Hf O O Hf O O Hf Hf O O O O O O O O Hf O Hf O O O O Hf O O O Hf Hf O Hf O O Hf O O O Bi O Zr O Bi O O O Bi O O O O O O Zr Bi Zr O Zr", "tags": "0101110001010011111010110011101101100000001000010100000110111011010100112212122211112121211122221212111212221122211211221221111211121221222112121111111111111111111111", "positions_angstrom": [[4.548, 9.423, 6.111], [9.816, 3.575, 9.135], [1.286, 8.733, 8.72], [0.662, 2.709, 9.526], [3.613, 1.32, 12.97], [3.75, 0.234, 10.099], [8.358, 1.677, 8.281], [8.595, 7.397, 7.574], [8.01, 4.345, 7.386], [4.545, 6.551, 10.099], [7.079, 8.586, 5.621], [0.292, 1.868, 10.834], [4.397, 6.359, 8.498], [4.321, 5.8, 7.001], [5.271, 8.628, 19.958], [3.168, 9.348, 10.735], [9.159, 8.825, 9.867], [9.841, 9.263, 12.511], [10.08, 9.293, 14.14], [0.946, 1.65, 8.263], [9.364, 7.423, 9.03], [2.76, 8.645, 8.032], [5.972, 1.391, 9.514], [4.663, 2.461, 12.486], [8.089, 6.135, 5.395], [7.242, 4.876, 6.042], [5.482, 1.266, 15.408], [4.332, 1.651, 9.624], [2.985, 9.25, 12.316], [6.336, 0.711, 5.139], [4.136, 8.095, 10.371], [3.553, 5.514, 10.85], [6.229, 2.314, 7.178], [7.453, 3.066, 14.958], [1.965, 3.965, 12.449], [0.662, 1.818, 6.652], [0.393, 9.435, 6.045], [3.767, 2.085, 8.113], [6.037, 2.273, 5.581], [2.039, 2.406, 6.076], [8.977, 3.139, 7.85], [6.831, 1.205, 8.179], [5.34, -0.263, 16.077], [0.237, 0.528, 5.746], [6.647, 10.227, 7.558], [4.456, 2.57, 5.44], [3.451, 2.866, 6.696], [8.661, 9.138, 11.395], [1.895, 8.942, 5.603], [2.06, 4.901, 11.102], [9.952, 2.892, 6.567], [6.951, 3.549, 5.069], [3.434, 4.455, 6.978], [9.718, 8.455, 5.452], [8.378, 7.651, 5.987], [4.271, 2.71, 10.866], [1.73, 3.904, 9.823], [3.227, 8.516, 6.458], [7.732, 7.854, 11.808], [1.137, 6.183, 11.512], [9.056, 1.472, 17.421], [3.613, 6.975, 6.131], [7.958, 5.134, 12.157], [6.055, 6.23, 10.59], [6.135, 9.835, 6.061], [8.635, 6.274, 9.901], [0.512, 7.299, 8.896], [1.171, 8.852, 14.258], [0.296, 9.447, 7.658], [5.799, 5.492, 6.435], [7.582, 6.355, 11.159], [1.634, 9.327, 10.156], [1.522, -0.194, 22.154], [5.357, 8.56, 21.675], [1.876, 0.955, 15.14], [0.154, -0.19, 23.627], [1.433, 7.087, 20.037], [9.359, 1.555, 23.255], [1.521, 6.806, 22.153], [9.359, 8.554, 23.257], [4.274, 7.814, 18.882], [8.993, 2.471, 12.871], [1.15, 0.908, 17.887], [4.303, -0.237, 17.29], [5.402, 6.809, 23.633], [8.281, 7.25, 16.391], [8.214, -0.195, 23.683], [5.901, 5.899, 18.565], [2.634, 1.556, 21.871], [9.829, 5.31, 19.525], [9.569, 5.884, 17.225], [6.51, 9.871, 19.721], [0.154, 6.809, 23.628], [8.214, 3.306, 23.682], [4.106, 8.554, 23.258], [6.77, 6.806, 22.16], [1.17, 5.199, 18.458], [0.107, 5.062, 21.67], [0.29, 1.61, 16.167], [7.882, 1.556, 21.871], [1.072, 3.242, 17.078], [9.29, -0.069, 19.663], [7.59, 3.168, 18.351], [1.522, 3.306, 22.154], [2.721, -0.249, 18.532], [8.213, 6.805, 23.684], [5.402, -0.192, 23.632], [7.883, 5.057, 21.87], [4.724, 3.638, 13.591], [5.304, 1.269, 19.604], [7.884, 8.555, 21.871], [5.402, 3.308, 23.634], [4.106, 5.055, 23.26], [9.106, 8.688, 17.741], [1.476, 3.022, 19.99], [4.107, 1.555, 23.26], [7.97, -0.19, 18.106], [6.319, 7.248, 20.037], [0.107, 8.56, 21.671], [5.356, 5.061, 21.676], [3.872, 5.196, 18.639], [0.154, 3.307, 23.626], [2.961, 3.307, 23.682], [2.153, 6.302, 16.332], [6.236, 1.904, 12.424], [0.07, 1.583, 19.549], [6.18, 4.155, 17.225], [6.771, -0.195, 22.16], [6.454, 2.992, 19.982], [7.758, 5.123, 18.979], [9.841, 0.325, 14.708], [2.962, -0.194, 23.682], [2.521, 6.807, 18.354], [0.107, 1.561, 21.669], [2.635, 8.556, 21.867], [1.341, -0.184, 20.096], [9.358, 5.056, 23.256], [6.77, 3.306, 22.16], [5.355, 1.561, 21.676], [2.673, 3.563, 18.344], [1.594, 8.647, 18.036], [2.961, 6.806, 23.681], [10.459, 8.63, 19.506], [2.634, 5.056, 21.869], [10.338, 3.297, 14.94], [7.825, 5.775, 15.058], [7.96, 2.152, 11.083], [6.864, 9.755, 16.387], [5.252, 3.311, 15.581], [7.905, 0.067, 11.41], [0.843, 2.228, 12.93], [0.065, 5.764, 14.313], [4.162, 10.002, 20.013], [9.35, 3.223, 19.427], [7.532, 1.115, 14.204], [9.069, 8.318, 14.88], [3.592, 1.836, 18.897], [4.602, 9.412, 14.876], [9.295, 7.097, 19.898], [6.565, 1.392, 18.048], [6.48, 7.06, 17.16], [0.625, 5.063, 16.28], [1.732, 6.743, 13.519], [8.707, 4.51, 13.981], [3.614, 3.369, 16.525], [3.003, 10.22, 14.058]]}, "run_times": ["melt and quench of 2 cells with the learned potential PET-MAD, 64 runs (166 atoms): 2,964 to 5,564 s each on 4 vCPUs (AMD EPYC).", "r²SCAN relaxation, 128 runs (166 atoms): 110 to 725 s each on 16 vCPUs (AMD EPYC, Intel Xeon).", "HSE06 single point, 4 runs (166 atoms): 494 to 808 s each on 16 vCPUs (AMD EPYC, Intel Xeon)."]}